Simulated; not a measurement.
{"formula": "Au10Al2Bi", "space_group": "Fmmm", "property": "orbital make-up of the electronic states", "method": {"name": "r²SCAN, with Löwdin's projections of the states", "program": "our DFT code", "known_error": "In our tests on 61 crystals, our DFT code and VASP agreed within 0.05 eV on a centre and 1 point on a share nine times in ten, but another choice of orbitals often changes a share by 10 to 60% of itself, and typically moves a centre by 0.1 eV, or by 0.3 for an early metal's d and 0.7 for a metal's p."}, "notes": ["Our DFT code projects the states on free atoms' orbitals, made orthogonal by Löwdin's method, and our own script averages over energy, so counts and shares are approximate.", "A shell's centre is the mean energy of the middle 80% of its filled states, over all its element's atoms, and its marks are the means around their 10% and 90% points. Its count includes its share of the bonds, so a formally empty shell has one too.", "Energies are from the Fermi level, and states are counted down to −12 eV, or −17 for Al 3p, Bi 6s and Bi 6p. A shell may have gaps between its marks, so its centre is a mean and needn't be a level. Weight in a distant band can pull a mark far out, and the centre too.", "Densities of states are of both spins, and are converged to about 5%, except beside narrow peaks and in dips. Those at the Fermi level are averaged over about 0.1 eV, so beside a steep edge they take in its tail.", "These states are calculated without spin–orbit coupling, which would split Au 5d and Bi 6p."], "caution": "Some of these results are doubtful; see the notes after them.", "values": {"filled_shells": {"Au 5d": {"electrons_per_atom": 9.7, "centre_eV": -4.68, "lower_mark_eV": -6.5, "upper_mark_eV": -2.9}, "Al 3p": {"electrons_per_atom": 2.5, "centre_eV": -4.74, "lower_mark_eV": null, "upper_mark_eV": -0.8}, "Bi 6s": {"electrons_per_atom": 2.0, "centre_eV": -11.16, "lower_mark_eV": -12.1, "upper_mark_eV": -4.2}, "Bi 6p": {"electrons_per_atom": 3.0, "centre_eV": -3.5, "lower_mark_eV": -6.8, "upper_mark_eV": -0.4}}, "states_at_the_fermi_level_per_eV_per_atom": 0.3, "mean_states_per_eV_per_atom_in_ranges_from_the_fermi_level": {"−1.5 to 0 eV": 0.31, "−0.3 to 0 eV": 0.29, "0 to 0.3 eV": 0.35, "0 to 1.5 eV": 0.32}, "shares_at_the_fermi_level_percent": {"Bi 6p": 22, "Au 5d": 19, "Al 3p": 15, "the rest": 44}, "states_at_the_fermi_level_per_eV_per_atom_of_its_element": {"Au 5d": 0.076, "Al 3p": 0.29, "Bi 6s": 0.011, "Bi 6p": 0.85}}, "structure": {"cell": {"a": 5.65, "b": 12.265, "c": 14.268}, "sites": [["Au", "8e", 0.25, 0.25, 0], ["Au", "16m", 0, 0.1184, 0.368], ["Au", "16m", 0, 0.1515, 0.163], ["Al", "8d", 0.25, 0, 0.25], ["Bi", "4a", 0, 0, 0]], "relaxed_in": "r²SCAN", "starting_structure": "a calculated one from the Alexandria database"}, "ground_state": {"method": "r²SCAN", "program": "our DFT code", "energy_above_hull_meV_per_atom": 65, "magnetic_order": "none"}, "notes_on_the_results": {"notes": ["Part of Al 3p lies far down, among the s bands, which pull its lower mark down to −8.4 eV, so that isn't given as a value.", "Within 1.5 eV of the Fermi level the density of states, per eV and atom and averaged over about 0.1 eV, is highest (0.39) at the lower end of that range. Within 1.5 eV of the Fermi level it is lowest (0.27) at +0.85 eV.", "The rest of the states lies in shells that aren't named, such as most elements' outer s, or in no orbital, as between the atoms. At the Fermi level it is so large that the named shells are a poor description. Most metals' empty p shells aren't projected on, so their neighbours' counts and shares take in part of that weight."]}, "run_times": {"this_property": ["Our DFT code, r²SCAN single point with density of states (13 atoms, 8×8×8 k-mesh, 14×14×14 k-mesh for the density of states): 1.7 min on 16 vCPUs (Intel Xeon)."]}}